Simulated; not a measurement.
{"formula": "Ca3Mg2Zn", "space_group": "P4/mmm", "property": "plasma frequency and Fermi velocity", "method": {"name": "r²SCAN", "program": "The DFT code and BoltzTraP2 26.3.1", "known_error": "In our tests on 28 metals, its plasma frequencies missed the measured ones by 13% in the median and were mostly too high, most of all in the magnets Fe and FeSn, at 1.7 and 2.6 times the measured."}, "notes": ["BoltzTraP2 interpolated the bands from 1937 irreducible k-points. The sums over the Fermi surface are at 300 K, without spin–orbit coupling. The plasma frequency is Drude's, unscreened. All electrons are taken to have one mean free path λ, which isn't calculated. Correlations that make electrons heavier are left out."], "structure": {"cell": {"a": 3.764, "c": 12.228}, "sites": [["Ca", "1a", 0, 0, 0], ["Ca", "2g", 0, 0, 0.3563], ["Mg", "2h", 0.5, 0.5, 0.1767], ["Zn", "1d", 0.5, 0.5, 0.5]], "relaxed_in": "r²SCAN", "starting_structure": "a calculated one from the Alexandria database"}, "values": {"plasma_frequency_eV": 5.19, "rms_fermi_velocity_1e5_m_per_s": 6.4, "resistivity_times_mean_free_path_1e-16_ohm_m2": 12.8, "lowest_plasma_frequency_eV": 5.09, "highest_plasma_frequency_eV": 5.4, "resistivity_times_mean_free_path_along_best_axis_1e-16_ohm_m2": 12.1, "resistivity_times_mean_free_path_along_worst_axis_1e-16_ohm_m2": 13.2}, "ground_state": {"method": "r²SCAN", "program": "dft", "energy_above_hull_meV_per_atom": 24, "magnetic_order": "none"}, "notes_on_the_results": {"notes": ["The plasma frequency is 5.09 eV in the ab plane and 5.40 along c, with a root mean square of 5.19. On their own k-mesh, these sums have 0.73 states per eV and atom at the Fermi level.", "The resistivity times λ is 13.2 × 10⁻¹⁶ Ω m² in the ab plane and 12.1 along c, with a harmonic mean of 12.8."]}, "run_times": {"this_property": ["r²SCAN single point with band energies, 2 runs (6 atoms, 256 k-points): 12 s (bands at 128 k-points) and 14 s (bands at 56 k-points) on 4 vCPUs (AMD EPYC).", "r²SCAN single point with band energies, 7 runs (6 atoms, 256 k-points): from 7 s (bands at 300 k-points) to 21 s (bands at 1,937 k-points) on 16 vCPUs (AMD EPYC), summing to 80 s.", "BoltzTraP2, band interpolation and Boltzmann transport, 5 runs (6 atoms, 6 bands): from 10 s (56 irreducible k-points) to 38 s (1,937 irreducible k-points) on 4 vCPUs (AMD EPYC), summing to 85 s.", "Together these used 29 vCPU-minutes."]}}